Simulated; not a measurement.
{"material": "P6₃/mmc Ti₂AlN(0001) on I-4 Ti₃Ge(110)", "family": "joints between two conductors", "design": {"substrate": "Ti3Ge", "film": "Ti2AlN", "fit": 1}, "method": "One abrupt interface between two stoichiometric slabs in vacuum, at 0 K, with the film strained to the substrate. Indices are on the axes of each space group's standard setting. Each crystal was relaxed beforehand in r²SCAN+rVV10 in VASP. The learned potential PET-MAD ranked its faces and endings, and with D3 chose the arrangement, and but for magnetic metals and some other magnets set the film's thinning and inner displacements and each slab's far face, which DFT holds as they are. r²SCAN+rVV10 in our DFT code (PAW, 480 eV, dipole correction) relaxed up to 6 Å on each side of the interface, and the same atoms of each slab alone, for up to three pairs of endings. The values are those of the pair with the highest work of separation less the cost of its two cuts, which is the potential's less what the bare slabs gain in DFT.", "check_against_measurements": {"summary": "The works were compared with published values for 30 pairs. The 6 pairs of solid elements, whose values rest on estimated surface energies, were 0.27 J/m² off (root mean square), but the 24 of a metal on a carbide, nitride or boride, mostly measured as liquid drops and then raised by 28% (the median by which the solid metals' calculated surface energies exceed their liquids' measured surface tensions), were 1.3 J/m² too high on average, and their differences hardly beat predicting none (1.15 against 1.26 J/m²). The work functions of 41 faces, nearly all of elements, were 0.31 eV off, and 0.11 eV too low on average. Works between other compounds, and the distance, are unchecked. About a fifth of the library was added after this comparison: most of its magnets, ordered alloys and semimetals, every crystal of over 24 atoms, and those with Pr, Nd or a noble gas.", "properties": {"work of separation": {"bar": "missed, with an error in a change of 1.18 J/m², against a bar of 0.45 and 1.44 for predicting no change", "least_change_taken_as_resolved": "1.45 J/m²"}, "contact potential": {"bar": "missed, with an error in a change of 0.41 eV, against a bar of 0.30 and 0.82 for predicting no change", "least_change_taken_as_resolved": "0.45 eV"}}}, "warnings": ["Nothing tests how far the two crystals would react in time, or whether this interface could be grown. Other faces, endings or oxygen contents can give very different values."], "caution": "Some of these results are doubtful; see the notes after them.", "substrate": {"formula": "Ti3Ge", "space_group": "I-4", "lattice_lengths_A": [10.184, 10.184, 5.129], "face": "(110)", "cells_in_the_ending": 1, "outer_planes_before_relaxing": "Ti₂, TiGe at 0.5 Å, Ge at 1.1 Å, Ti at 1.5 Å", "on_the_relaxed_bare_face": "each element's outermost atom lies at a depth of 0.0 Å for Ti and 0.1 Å for Ge", "bare_work_function_eV": 3.75}, "film": {"formula": "Ti2AlN", "space_group": "P6_3/mmc", "lattice_lengths_A": [2.975, 2.975, 13.605], "face": "(0001)", "cells_in_the_ending": 1, "outer_planes_before_relaxing": "Ti, N at 1.2 Å, Ti at 2.3 Å", "on_the_relaxed_bare_face": "each element's outermost atom lies at a depth of 0.0 Å for Ti, 1.2 Å for N and 4.6 Å for Al", "note": "The lattice lengths are the unstrained crystal's, and the bare levels the strained film's.", "bare_work_function_eV": 4.89}, "fit": "5 cells of Ti₂AlN(0001) on 1 of Ti₃Ge(110), with [1-100] along [001], in 36.9 Å² and 72 atoms; the film is strained by −0.5% and −3.2% in the plane and +1.2% along its normal", "values": {"work_of_separation_J_per_m2": 4.13, "shortest_distance_across_A": 2.56, "contact_potential_eV": 1.15}, "standard_errors": {}, "definitions": {"work_of_separation_J_per_m2": "The energy to part the interface into two relaxed slabs, with the film still strained.", "shortest_distance_across_A": "The shortest distance between an atom of the substrate and one of the film.", "contact_potential_eV": "The film's work function less the substrate's, on the bare faces that join."}, "search": ["the learned potential PET-MAD, with D3's dispersion, relaxed 32 placings of 2 pairs of endings, and has a work of separation of 4.79 J/m² for this one", "Ti₃Ge ends, before relaxing and in one cell of its face, in Ti₂, TiGe at 0.5 Å, Ge at 1.1 Å, Ti at 1.5 Å", "Ti₂AlN ends, before relaxing and in one cell of its face, in Ti, N at 1.2 Å, Ti at 2.3 Å"], "other_endings": [], "bonding": "shortest distance across 2.56 Å (Ti–Ge, the film's atom first); contacts within 1.17 times their covalent radii and 0.7 Å of both atoms' shortest: Ti–Ge 16.2 per nm² at 2.56–2.95 Å, Ti–Ti 27.1 per nm² at 2.93–3.49 Å", "structure": {"cell_A": [[5.129, 0.0, 0.0], [2.565, 7.201, 0.0], [0.0, 0.0, 40.32]], "symbols": "Ti Ti Ge Ti Ge Ti Ti Ti Ti Ti Ti Ge Ti Ge Ti Ti Ti Ti Ge Ti Ge Ti Ti Ti Ti Ti Ti Ge Ti Ge Ti Ti Al Ti N Ti Al Ti N Ti Al Ti N Ti Al Ti N Ti Al Ti N Ti Al Ti N Ti Al Ti N Ti Al Ti N Ti Al Ti N Ti Al Ti N Ti", "substrate_atoms": 32, "positions_from_the_learned_potential_A": [[5.2, 3.87, 7.11], [3.9, 1.28, 7.17], [1.36, 1.72, 7.24], [3.83, 6.36, 7.61], [6.38, 5.99, 7.86], [2.81, 3.74, 8.43], [2.59, 0.74, 9.52], [4.93, 2.24, 9.58], [4.95, 4.98, 9.93], [2.61, 6.48, 10.03], [2.76, 3.43, 11.16], [1.16, 1.25, 11.61], [3.75, 0.84, 12.14], [6.53, 5.44, 12.14], [3.94, 5.96, 12.54], [5.09, 3.37, 12.66], [2.53, 3.84, 14.09], [1.38, 1.24, 14.21], [3.97, 1.77, 14.61], [6.32, 6.37, 14.62], [3.75, 6.02, 15.11], [5.26, 3.75, 15.67], [5.06, 0.79, 17.05], [2.45, 2.16, 16.74], [2.37, 4.96, 16.91], [5.08, 6.26, 17.31], [5.81, 3.49, 18.35], [4.75, 1.51, 19.72], [2.14, 0.93, 19.3], [4.7, 5.49, 19.79], [7.23, 6.11, 19.37], [3.16, 3.49, 19.24], [2.39, 0.57, 33.21], [5.83, 6.33, 30.96], [4.13, 0.57, 29.78], [2.42, 0.57, 28.6], [5.85, 6.33, 26.38], [2.42, 0.58, 24.17], [4.14, 0.58, 23.01], [5.85, 6.36, 21.9], [2.39, 6.33, 33.21], [3.26, 4.89, 30.96], [4.13, 6.33, 29.78], [2.42, 6.33, 28.6], [3.29, 4.89, 26.38], [2.42, 6.32, 24.18], [4.13, 6.32, 23.02], [3.24, 4.89, 21.85], [2.39, 3.45, 33.21], [3.26, 2.01, 30.96], [4.13, 3.45, 29.78], [2.42, 3.45, 28.6], [3.29, 2.01, 26.38], [2.41, 3.44, 24.13], [4.14, 3.45, 22.95], [3.26, 2.0, 21.81], [4.95, 4.89, 33.21], [5.83, 3.45, 30.96], [6.69, 4.89, 29.78], [4.99, 4.89, 28.6], [5.85, 3.45, 26.38], [4.99, 4.86, 24.15], [6.67, 4.87, 22.97], [5.84, 3.45, 21.55], [4.95, 2.01, 33.21], [0.7, 0.57, 30.96], [1.56, 2.01, 29.78], [4.99, 2.01, 28.6], [0.72, 0.57, 26.38], [5.0, 2.03, 24.14], [1.55, 2.02, 22.95], [0.72, 0.53, 21.84]], "relaxed_positions_A": [[5.2, 3.87, 7.11], [3.9, 1.28, 7.17], [1.36, 1.72, 7.24], [3.83, 6.36, 7.61], [6.38, 5.99, 7.86], [2.81, 3.74, 8.43], [2.59, 0.74, 9.52], [4.93, 2.24, 9.58], [4.95, 4.98, 9.93], [2.61, 6.48, 10.03], [2.76, 3.43, 11.16], [1.16, 1.25, 11.61], [3.75, 0.84, 12.14], [6.53, 5.44, 12.14], [3.94, 5.96, 12.54], [5.09, 3.37, 12.66], [2.53, 3.84, 14.09], [1.38, 1.24, 14.21], [3.97, 1.77, 14.61], [6.32, 6.37, 14.62], [3.75, 6.04, 15.12], [5.29, 3.74, 15.64], [5.01, 0.75, 17.05], [2.48, 2.17, 16.76], [2.34, 4.95, 16.9], [5.1, 6.22, 17.33], [5.83, 3.43, 18.35], [4.69, 1.45, 19.72], [2.08, 0.9, 19.32], [4.73, 5.43, 19.8], [7.27, 6.04, 19.39], [3.16, 3.46, 19.28], [2.37, 0.58, 33.28], [5.81, 6.33, 31.03], [4.11, 0.57, 29.85], [2.41, 0.57, 28.67], [5.84, 6.33, 26.44], [2.39, 0.58, 24.22], [4.1, 0.59, 23.05], [5.81, 6.37, 21.92], [2.37, 6.34, 33.28], [3.25, 4.89, 31.03], [4.11, 6.33, 29.85], [2.41, 6.33, 28.67], [3.27, 4.89, 26.44], [2.39, 6.32, 24.23], [4.1, 6.33, 23.06], [3.22, 4.9, 21.86], [2.37, 3.46, 33.28], [3.25, 2.01, 31.03], [4.11, 3.45, 29.85], [2.41, 3.45, 28.67], [3.27, 2.01, 26.44], [2.38, 3.45, 24.16], [4.11, 3.45, 22.98], [3.22, 2.01, 21.84], [4.94, 4.9, 33.28], [5.81, 3.45, 31.03], [6.67, 4.89, 29.85], [4.97, 4.89, 28.67], [5.84, 3.45, 26.44], [4.97, 4.87, 24.18], [6.65, 4.88, 22.98], [5.81, 3.45, 21.56], [4.94, 2.02, 33.28], [0.68, 0.57, 31.03], [1.55, 2.01, 29.85], [4.97, 2.01, 28.67], [0.71, 0.57, 26.44], [4.97, 2.04, 24.17], [1.53, 2.02, 22.97], [0.68, 0.53, 21.89]], "largest_force_eV_per_A": 0.022}, "notes_on_the_results": {"warnings": ["The joined cell has rearranged, moving an atom of Ge in Ti₃Ge by 1.3 Å, and another search could end elsewhere."]}, "run_times": ["structure search with the learned potential PET-MAD and D3 (72 atoms): 125 s on 16 vCPUs (AMD EPYC).", "r²SCAN+rVV10 relaxation of a slab in our DFT code, 3 runs (32 to 72 atoms): 53 to 121 s each on 16 vCPUs (AMD EPYC).", "r²SCAN+rVV10 single point of a slab in our DFT code, 3 runs (32 to 72 atoms): 58 to 175 s each on 16 vCPUs (AMD EPYC)."]}